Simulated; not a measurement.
{"formula": "Sr2CaAl2Sb4", "space_group": "C2/m", "property": "optical response and colour of a metal", "method": {"name": "r²SCAN+rVV10", "program": "dft", "known_error": "In our tests on 21 metals, its reflectance near 633 nm missed the measured one by 4 percentage points in the median, but by 19 to 28 in copper, TiN and AuAl₂, and in an earlier test by 38 in VN."}, "notes": ["The spectrum is that of independent particles, without local fields or spin–orbit coupling. The free electrons' damping isn't calculated, but taken as 0.1 eV. The transitions between bands are smeared by 0.1 eV, and their lifetimes, which would smooth peaks and dips, are left out.", "A reflectance is a flat surface's at normal incidence, and the colour is that of its mirror reflection in daylight. They and ε are means over polarisations. The film is free-standing and has that mean ε, and the sunlight is AM1.5G. The sphere is far smaller than the wavelength, and a value for a range is a mean over photon energy."], "caution": "The crystal's structure or ground state is in some doubt; see the notes after the results.", "structure": {"cell": {"a": 16.458, "b": 4.36, "c": 8.012, "beta": 109.15}, "sites": [["Sr", "4i", 0.1232, 0, 0.5466], ["Ca", "2a", 0, 0, 0], ["Al", "4i", 0.3296, 0, 0.017], ["Sb", "4i", 0.2128, 0, 0.2039], ["Sb", "4i", 0.4792, 0, 0.266]], "relaxed_in": "r²SCAN+rVV10", "starting_structure": "a calculated one from the Alexandria database"}, "values": {"unscreened_plasma_energy_of_free_electrons_eV": null, "polarisation_of_plasmon_and_onset": "none, as they are those of the mean ε", "lowest_plasmon_eV": null, "interband_onset_eV": null, "reflectance_percent": {"450 nm": 42, "550 nm": 40, "633 nm": 39, "650 nm": 39}, "permittivity_at_633_nm": {"ε1": 15, "ε2": 8.5}, "interband_ε2": {"0.5 eV": 1.4, "0.75 eV": 1.2, "1 eV": 1.2, "1.25 eV": 2.3, "1.5 eV": 6.3, "2 eV": 8.8, "3 eV": 17, "5 eV": 11}, "colour_CIELAB": {"L*": 69, "a*": 1, "b*": -3, "C*": 3}, "sunlight_absorbed_by_an_opaque_piece_percent": 62, "daylight_through_a_10_nm_film_percent": 36, "width_of_hyperbolic_range_eV": 0.0, "absorption_of_a_small_sphere_in_water_um2_per_um3": {"400 to 700 nm": 6.9, "700 to 1350 nm": 1.3}, "mean_interband_ε2_from_800_to_2500_nm": 2.3}, "ground_state": {"method": "r²SCAN+rVV10", "program": "dft", "energy_above_hull_meV_per_atom": 36, "magnetic_order": "none"}, "notes_on_the_results": {"notes": ["In this method it is a semimetal, whose few free carriers depend on how the Fermi level is smeared. Their plasma energy comes out about 0.4 eV (0.5 along b, 0.4 nearly perpendicular to the ab plane and 0.2 at 4° from a), which is too rough to count as a value, and the plasmon gets none either.", "Up to 8 eV, the mean ε₂ of the transitions between bands has a local peak of 17 at 3.1 eV. It is already over 1 at 0.3 eV, the lowest energy that is looked at, so no onset is given.", "At 633 nm, depending on the polarisation, the reflectance runs from 36 to 42%, a contrast of 6 points.", "The absorption of a small sphere of it in water has no strong, clear peak between 0.5 and 5 eV, but rises to 51 μm² per μm³ by 5 eV. The sphere's plasmon needs ε₁ near −3.5 and a small ε₂.", "From 3.95 eV to 4.48 eV, ε₁ is negative for one polarisation and positive for another. But to count as hyperbolic it has to be larger in size than ε₂ in both, and no such range is 0.05 eV wide. Within that stretch it comes nearest at 4.03 eV, where ε is −2.7 + 18i at 51° from c and 2.4 + 15i at 32° from a.", "The remaining notes are on the crystal's structure and ground state.", "The ground state's bands, in r²SCAN+rVV10, touch or overlap only slightly, and that functional can close a real gap."]}, "run_times": {"this_property": ["r²SCAN+rVV10 single point with independent-particle optics (9 atoms, 240 k-points, 120-point k-mesh for the optics, 138 bands, k·p interpolation between the k-points): 34 s on 16 vCPUs (AMD EPYC)."]}}